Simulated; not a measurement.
{"formula": "Y3Pd4Zn7", "space_group": "C2/m", "property": "orbital make-up of the electronic states", "method": {"name": "r²SCAN, with Löwdin's projections of the states", "program": "our DFT code", "known_error": "In our tests on 61 crystals, our DFT code and VASP agreed within 0.05 eV on a centre and 1 point on a share nine times in ten, but another choice of orbitals often changes a share by 10 to 60% of itself, and typically moves a centre by 0.1 eV, or by 0.3 for an early metal's d and 0.7 for a metal's p."}, "notes": ["Our DFT code projects the states on free atoms' orbitals, made orthogonal by Löwdin's method, and our own script averages over energy, so counts and shares are approximate.", "A shell's centre is the mean energy of the middle 80% of its filled states, over all its element's atoms, and its marks are the means around their 10% and 90% points. Its count includes its share of the bonds, so a formally empty shell has one too.", "In our tests against measurement (in arXiv:1505.05245 and arXiv:2007.11150), r²SCAN put the d states of Zn and Cd 1.6 to 3.2 eV too high.", "Energies are from the Fermi level, and states are counted down to −12 eV, or −17 for Y 4d and Zn 3d. A shell may have gaps between its marks, so its centre is a mean and needn't be a level. Weight in a distant band can pull a mark far out, and the centre too.", "Densities of states are of both spins, and are converged to about 5%, except beside narrow peaks and in dips. Those at the Fermi level are averaged over about 0.1 eV, so beside a steep edge they take in its tail.", "The d shell of Y is wide enough to take in part of the neighbours' states, so its weight in the filled states and at the Fermi level can be too high."], "caution": "Some of these results are doubtful; see the notes after them.", "values": {"filled_shells": {"Y 4d": {"electrons_per_atom": 2.3, "centre_eV": -2.41, "lower_mark_eV": -6.0, "upper_mark_eV": -0.3}, "Pd 4d": {"electrons_per_atom": 9.5, "centre_eV": -3.38, "lower_mark_eV": -4.8, "upper_mark_eV": -2.3}, "Zn 3d": {"electrons_per_atom": 10.0, "centre_eV": -7.41, "lower_mark_eV": -7.8, "upper_mark_eV": -7.0}}, "states_at_the_fermi_level_per_eV_per_atom": 0.45, "mean_states_per_eV_per_atom_in_ranges_from_the_fermi_level": {"−1.5 to 0 eV": 0.42, "−0.3 to 0 eV": 0.48, "0 to 0.3 eV": 0.46, "0 to 1.5 eV": 0.47}, "shares_at_the_fermi_level_percent": {"Y 4d": 42, "Pd 4d": 10, "Zn 3d": 1, "the rest": 47}, "states_at_the_fermi_level_per_eV_per_atom_of_its_element": {"Y 4d": 0.88, "Pd 4d": 0.15, "Zn 3d": 0.008}}, "structure": {"cell": {"a": 15.144, "b": 4.353, "c": 9.088, "beta": 124.3}, "sites": [["Y", "2a", 0, 0, 0], ["Y", "4i", 0.3013, 0, 0.2967], ["Pd", "4i", 0.1179, 0, 0.8368], ["Pd", "4i", 0.329, 0, 0.6978], ["Zn", "2c", 0, 0, 0.5], ["Zn", "4i", 0.1323, 0, 0.4116], ["Zn", "4i", 0.3264, 0, 0.9783], ["Zn", "4i", 0.4971, 0, 0.7002]], "relaxed_in": "r²SCAN", "starting_structure": "a guess, made by putting other elements into a known structure and scaling its cell"}, "ground_state": {"method": "r²SCAN", "program": "our DFT code", "energy_above_hull_meV_per_atom": 26, "magnetic_order": "none"}, "notes_on_the_results": {"notes": ["Within 1.5 eV of the Fermi level the density of states, per eV and atom and averaged over about 0.1 eV, is highest (0.59) at +0.80 eV. Within 1.5 eV of the Fermi level it is lowest (0.37) at −1.35 eV.", "The rest of the states lies in shells that aren't named, such as most elements' outer s, or in no orbital, as between the atoms. At the Fermi level it is so large that the named shells are a poor description. Most metals' empty p shells aren't projected on, so their neighbours' counts and shares take in part of that weight."]}, "run_times": {"this_property": ["Our DFT code, r²SCAN single point with density of states (14 atoms, 9×9×9 k-mesh, 17×17×17 k-mesh for the density of states): 6.8 min on 16 vCPUs (AMD EPYC)."]}}